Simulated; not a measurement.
{"formula": "YHfFe4", "space_group": "F-43m", "property": "relaxed structure and formation energy", "method": {"name": "r²SCAN", "program": "dft", "known_error": "On magnetic metals in our tests, it missed measured formation enthalpies by 0.08 eV per atom and volumes by 2% on average. Its competing phases and elements may have used any of our builds. Put on one zero, their energies agreed within 0.13 meV per atom in nine of ten, but about one magnetic run in fifty ended in another state."}, "notes": ["A learned potential took the relaxation's first steps, and DFT finished it. No distortion of lower symmetry was looked for, except any that an order of spins or orbitals brings, so the crystal may be unstable against one.", "The values with spin–orbit coupling rest on a further run, with no atom moved and the spins started along c. All the others leave it out.", "The hull is built from a list of measured and predicted phases of these elements, in the same method. Most of those were relaxed by a learned potential and then loosely by DFT, which in a few left the potential's cell as it was.", "In our tests the cohesive energies of 22 transition metals missed by 0.4 eV per atom on average, and a compound carries its elements' errors in proportion.", "The states at the Fermi level are averaged over about 0.1 eV.", "The formation energy is relative to hcp Y (ferromagnetic in r²SCAN, unlike the real metal; the moments lower that metal by about 40 meV per Y atom), hcp Hf and ferromagnetic bcc Fe.", "Our list of phases has no other structure of this formula, so none was compared.", "r²SCAN puts the magnetic metals Cr, Fe and Co too low in energy beside many of their compounds, so one that has been made can seem unstable, most of all where that element is among its competing phases. In our tests, the formation energies of CoSb, Co₂P, Zr₂Co, HfCo₂, FeGe, FeSi and Cr₃Si lay about 0.1 to 0.2 eV per atom above measured ones, but those of Pt's alloys with Cr or Fe (CrPt₃, FePt, FePt₃ and Fe₃Pt) lay about as far below.", "r²SCAN can give a metal moments that are too large, or that the real one lacks, and can choose the wrong order."], "values": {"formation_energy_eV_per_atom": -0.081, "energy_above_hull_meV_per_atom": 55, "cohesive_energy_eV_per_atom": 4.94, "band_gap_eV": 0.0, "states_at_fermi_level_per_eV_per_atom": 0.31, "unenhanced_sommerfeld_coefficient_mJ_per_K2_per_mol_of_atoms": 0.73, "density_g_per_cm3": 8.77, "volume_Å3_per_atom": 15.49, "magnetic_order": "ferrimagnetic", "kind_of_order_is_decided_in_this_method": true, "net_moment_μB_per_formula_unit": 7.04, "formation_energy_with_spin_orbit_eV_per_atom": -0.083, "band_gap_with_spin_orbit_eV": 0.0, "states_at_fermi_level_with_spin_orbit_per_eV_per_atom": 0.3, "dimensions_of_bonding": 3, "is_polar": false, "nearest_neighbours_Å": {"Fe–Fe": 2.54, "Hf–Fe": 2.98, "Y–Fe": 2.98}, "neighbours": {"Y": "12 Fe at 2.98 Å and 4 Hf at 3.11 Å", "Hf": "12 Fe at 2.98 Å and 4 Y at 3.11 Å", "Fe": "6 Fe (3 at 2.54 and 3 at 2.55 Å), 3 Hf at 2.98 Å and 3 Y at 2.98 Å [icosahedron]"}, "lowest_mixture_of_other_formulas": [{"formula": "HfFe2", "space_group": "Fd-3m", "share_of_atoms": 0.5, "formation_energy_eV_per_atom": -0.256, "structure_is_from": "the Materials Project"}, {"formula": "Y6Fe23", "space_group": "Fm-3m", "share_of_atoms": 0.42, "formation_energy_eV_per_atom": -0.017, "structure_is_from": "the Materials Project"}, {"formula": "Y", "share_of_atoms": 0.08}], "energy_above_that_mixture_meV_per_atom": 55}, "structure": {"cell": {"a": 7.191}, "sites": [["Y", "4a", 0, 0, 0], ["Hf", "4c", 0.25, 0.25, 0.25], ["Fe", "16e", 0.6247, 0.6247, 0.6247]], "relaxed_in": "r²SCAN", "before_relaxation": {"source": "a calculated one from the Alexandria database", "space_group": "F-43m", "cell": {"a": 7.134}, "sites": [["Y", "4a", 0, 0, 0], ["Hf", "4c", 0.25, 0.25, 0.25], ["Fe", "16e", 0.6244, 0.6244, 0.6244]]}}, "run_times": {"relaxation_and_ground_state": ["The learned potential PET-OMat, first guess at the structure, which DFT may not use (6 atoms): 9 s on 4 vCPUs (AMD EPYC).", "r²SCAN single point, 2 runs (6 atoms, spin-polarised): 17 s (7×7×7 k-mesh, light settings) and 22 s (5×5×5 k-mesh) on 4 vCPUs.", "r²SCAN relaxation (6 atoms, 432 k-points, spin-polarised, 5 steps): 40 s on 4 vCPUs (Intel Xeon).", "r²SCAN relaxation, 4 runs (12 atoms, spin-polarised): from 17 s (242 k-points, 6 steps) to 45 s (216 k-points, 8 steps) on 16 vCPUs, summing to 1.9 min.", "r²SCAN single point, 11 runs: from 5 s (6 atoms, 7×7×7 k-mesh, light settings) to 74 s (12 atoms, 256 k-points, spin-polarised, light settings) on 4 vCPUs, summing to 5.8 min.", "r²SCAN single point, 2 runs (12 atoms, 500 k-points, spin-polarised): 23 to 24 s each on 16 vCPUs (AMD EPYC).", "r²SCAN single point with band energies (6 atoms, 1,024 k-points, bands at 96 k-points, spin-polarised): 63 s on 4 vCPUs (Intel Xeon).", "r²SCAN single point with density of states (6 atoms, 6×6×6 k-mesh, 12×12×12 k-mesh for the density of states, spin-polarised): 27 s on 4 vCPUs (Intel Xeon).", "r²SCAN+SOC single point with density of states (6 atoms, 6×6×6 k-mesh, 12×12×12 k-mesh for the density of states): 21 s on 16 vCPUs (AMD EPYC).", "Together these used 83 vCPU-minutes."]}}